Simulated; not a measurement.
{"formula": "HfSe1.875S1.125", "space_group": "P2_1/m", "property": "random alloy", "of": {"alloy": "Hf(Se1-xSx)3", "x": 0.375}, "method": {"name": "r²SCAN+rVV10 on a special quasirandom cell of 96 atoms, at 0 K and without the entropy of mixing; the gap is HSE06's without spin–orbit coupling, self-consistent on one k-point, plus what a dense mesh adds in the end members, and with degenerate band edges averaged", "program": "The DFT code, and icet 4.0 for the arrangement", "known_error": "In our tests on 150 semiconductors to which it gave 1 to 4 eV, HSE06 missed the measured gap by 0.3 eV on average, and was up to about 1 eV too narrow in ionic ones; in 15 alloys, mostly of tetrahedral semiconductors, its bowing was 0.2 eV off on average."}, "notes": ["The distances are means over each shared site's 1 or 4 nearest atoms.", "S is spread evenly over 3 kinds of site, though real atoms may prefer one.", "The formation energy is relative to hcp Hf, trigonal Se and orthorhombic S₈.", "Coordinates of k are in the reciprocal axes of the conventional cell."], "structure": {"cell": {"a": 5.281, "b": 3.676, "c": 9.379, "beta": 97.47}, "sites": [["Hf", "2e", 0.2148, 0.25, 0.3455], [{"Se": 0.625, "S": 0.375}, "2e", 0.0395, 0.25, 0.8242], [{"Se": 0.625, "S": 0.375}, "2e", 0.6145, 0.25, 0.8273], [{"Se": 0.625, "S": 0.375}, "2e", 0.7376, 0.25, 0.4476]], "relaxed_in": "r²SCAN+rVV10", "starting_structure": "one between the relaxed HfSe3 and HfS3, both begun in the structure of HfSe3, which is a calculated one from the Materials Project"}, "values": {"band_gap_eV": 1.39, "band_gap_with_spin_orbit_eV": 1.35, "gap_type": "indirect", "valence_top_at": "near k = (0.12, 0, 0.02)", "conduction_bottom_at": "zone-boundary point k = (0.5, 0, 0)", "least_direct_gap_eV": 1.61, "gaps_to_the_conduction_edge_at_other_points_eV": {"zone-boundary point k = (0.5, 0, −0.5)": 1.43, "zone-boundary point k = (0, 0, 0.5)": 1.52}, "bowing_at_this_x_eV": 0.35, "end_members_gaps_in_this_structure_eV": {"HfSe3": 0.94, "HfS3": 2.01}, "mixing_energy_meV_per_atom": 9.3, "interaction_parameter_eV_per_shared_site": 0.053, "formation_energy_eV_per_atom": -1.246, "density_g_per_cm3": 6.67, "volume_Å3_per_atom": 22.56, "volume_above_vegards_law_percent": 0.8, "mean_nearest_neighbour_distances_Å": {"Hf–Se": 2.76, "Hf–S": 2.69, "Se–Se": 2.36, "Se–S": 2.23, "S–S": 2.08}}, "ground_state": {"method": "r²SCAN+rVV10", "program": "dft", "energy_above_hull_meV_per_atom": 34}, "notes_on_the_results": {"notes": ["The gap with spin–orbit coupling is HSE06's, less the 0.04 eV that the coupling takes from r²SCAN+rVV10's gap in this cell.", "The bowing is of the gap from near k = (0.12, 0, 0.02) to zone-boundary point k = (0.5, 0, 0), which is 0.94 eV in HfSe3 and 2.36 in HfS3.", "Among measured and predicted phases the hull is of HfSe2S (P2_1/m), HfS2 (P-3m1) and Se, and lies 25 meV per atom below the end members in this structure, from which the mixing energy is taken.", "The structure is the supercell's average, in HfSe3's symmetry, and the atoms lie up to 0.22 Å from its sites. A learned potential took the relaxation's first steps, and DFT finished it."]}, "run_times": {"this_property": ["r²SCAN+rVV10 single point, 3 runs (8 atoms): from 8 s (48 k-points, spin-polarised) to 10 s (256 k-points) on 4 vCPUs (AMD EPYC), summing to 26 s.", "r²SCAN+rVV10 relaxation, 2 runs (8 atoms): 28 s (210 k-points, 5 steps) and 60 s (96 k-points, 7 steps) on 4 vCPUs.", "r²SCAN+rVV10 single point with band energies (8 atoms, 126 k-points, bands at 191 k-points): 6 s on 16 vCPUs (AMD EPYC).", "r²SCAN+rVV10 single point with band energies, 2 runs (8 atoms, 126 k-points): 13 s (bands at 24 k-points) and 13 s (bands at 19 k-points) on 4 vCPUs (AMD EPYC).", "r²SCAN+rVV10+SOC single point with band energies, 2 runs (8 atoms, 72 k-points): 7 s (bands at 14 k-points) and 21 s (with a search for the band edges over many further k-points) on 16 vCPUs.", "The learned potential PET-MAD, first guess at the structure, which DFT may not use (8 atoms): 13 s on 4 vCPUs (AMD EPYC).", "r²SCAN+rVV10 single point, 4 runs (8 atoms): from 11 s to 16 s (both of those: 96 k-points) on 4 vCPUs (AMD EPYC), summing to 52 s.", "r²SCAN+rVV10 relaxation, 3 runs (8 atoms): from 12 s (60 k-points, 4 steps) to 19 s (60 k-points, 8 steps) on 4 vCPUs (AMD EPYC), summing to 48 s.", "r²SCAN+rVV10 relaxation, 2 runs: 10 s (8 atoms, 252 k-points, 3 steps) and 3.9 min (96 atoms, 2×2×2 k-mesh, 6 steps) on 16 vCPUs.", "r²SCAN+rVV10 single point with band energies, 2 runs: 7 s (8 atoms, 60 k-points, bands at 126 k-points) and 59 s (96 atoms, 1 k-point, bands at 4 k-points) on 16 vCPUs (AMD EPYC).", "r²SCAN+rVV10 single point with band energies, 4 runs (8 atoms): from 7 s (12 k-points, bands at 4 k-points) to 10 s (60 k-points, bands at 32 k-points) on 4 vCPUs (AMD EPYC), summing to 34 s.", "The learned potential PET-MAD, relaxations of the shaken end members, with the choice of their supercell (96 atoms): 72 s on 4 vCPUs (AMD EPYC).", "HSE06 single point with band energies, 4 runs (8 atoms, bands at 4 k-points): from 19 s to 28 s (both of those: 12 k-points) on 16 vCPUs (AMD EPYC), summing to 89 s.", "icet and the learned potential PET-MAD, search for a special quasirandom structure, and its relaxation to start DFT from (96 atoms): 87 s on 4 vCPUs (AMD EPYC).", "r²SCAN+rVV10+SOC single point with band energies, 2 runs (8 atoms, 12 k-points, bands at 4 k-points): 12 to 19 s each on 4 vCPUs (AMD EPYC).", "r²SCAN+rVV10+SOC single point with band energies (96 atoms, 1 k-point, bands at 2 k-points): 3.6 min on 16 vCPUs (AMD EPYC).", "HSE06 single point with unfolded bands (96 atoms, 1 k-point, bands at 4 k-points): 58 min on 32 vCPUs (AMD EPYC).", "Together these used 34 vCPU-hours.", "Of these, the runs added for a random alloy's supercell (methods run: r²SCAN+rVV10, a learned potential, HSE06, r²SCAN+rVV10+SOC) used 34 vCPU-hours.", "A calculation may also rest on runs that weren't added for it.", "Its runs, timed or not, include those on its pure end members."]}}